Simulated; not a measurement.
{"formula": "ScRu4B4", "space_group": "I4_1/acd", "property": "a calculation that gave no result", "of": {"calculation": "the Boltzmann equation for a metal", "settings": {"spin-orbit": false, "functional": "PBEsol"}}, "method": {"name": "An attempt at harmonic phonons and their coupling to the electrons by linear response in PBEsol, without spin–orbit coupling, and then at the Boltzmann equation", "program": "dft"}, "structure": {"origin_choice": 2, "cell": {"a": 7.345, "c": 14.908}, "sites": [["Sc", "8b", 0, 0.25, 0.125], ["Ru", "32g", 0.1145, 0.0961, 0.4364], ["B", "32g", 0.1363, 0.0812, 0.2939]], "relaxed_in": "r²SCAN", "starting_structure": "a calculated one from the Materials Project"}, "ground_state": {"method": "r²SCAN", "program": "dft", "energy_above_hull_meV_per_atom": 61, "magnetic_order": "none"}, "notes_on_the_results": {"notes": ["No value is given. The calculation needed more memory than a run is given here. The run wasn't on the structure given, but on the one to which it relaxes again in PBEsol. It's in PBEsol since the DFT code's linear response in r²SCAN could have outlasted the time that we give a run."]}, "run_times": {"this_calculation": ["PBEsol single point (36 atoms, 3×3×3 k-mesh): 8 s on 4 vCPUs (Intel Xeon).", "PBEsol single point (36 atoms, 245 k-points): 12 s on 16 vCPUs (Intel Xeon).", "PBEsol relaxation (36 atoms, 5×5×5 k-mesh, 6 steps): 81 s on 16 vCPUs (Intel Xeon).", "PBEsol DFPT electron–phonon coupling with its ground state, Boltzmann resistivity and Eliashberg equations, out of memory (36 atoms, 72 k-points, 9-point q-mesh): 4.7 h on 60 vCPUs (Intel Xeon).", "Together these used 285 vCPU-hours."]}}